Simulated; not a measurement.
{"material": "amorphous La₂Hf₂O₇", "defect": "S in place of O", "method": "These results are calculated by density functional theory, in the hybrid HSE06 unless a key names another functional. The film is modelled by 6 periodic cells, with no surface, which were chosen from 8 for a low energy and a wide gap. First the learned potential PET-MAD-S 1.6 quenched them from the melt at about 80 K/ps, with springs to keep hot anions from pairing. r²SCAN then aged each by keeping whichever of over 100 local disturbances lowered it, and r²SCAN+rVV10 relaxed it to zero stress. Plain r²SCAN then relaxed its atoms once more. Each site is a random O atom of a cell. The film only relaxes about the defect, and isn't melted or annealed with it, so an impurity that was there during growth may be bonded otherwise. Our plane-wave PAW DFT code relaxed each charge at fixed volume and spin, first in r²SCAN (500 eV) from distorted starts and from the neighbouring charges' structures, and then in HSE06 (450 eV) from the best of those, at Γ. Spin–orbit coupling and zero-point motion are left out. Charged cells have Kumagai and Oba's correction, and vertical levels that of Gake et al., both in our own code, with the film's dielectric constants from perturbation theory in r²SCAN, at Γ in one to three of its cells. A carrier that is trapped away from the defect gets a point charge of its own, even in a neutral cell. With a distant carrier the correction is rough, and can be off by more than the error stated below.", "known_error": "In our tests, mostly on vacancies, H and main-group guests in oxides and nitrides, a site's thermodynamic level in HSE06 moved by 0.05 eV in VASP at the same structures (root mean square), by 0.2 in a cell four times as large, and by 0.2 with 60% more starts, which moved a mean of six sites by 0.1. Most hardly moved, and a few by 1 eV or more. Those starts moved HSE06's vertical levels by 0.4 eV, and formation energies in both HSE06 and r²SCAN by 0.2, apart from two sites in Si₃N₄. Where we compared them, HSE06's gaps of such cells lay from about 1.5 eV under measured ones (SiO₂ and AlN) to about 1 over (Nb₂O₅), so whether a level near an edge is in a real film's gap isn't settled.", "check_against_measurements": "In HSE06, eleven vertical levels in amorphous oxides were 0.9 eV from measured absorption, photoemission and detrapping energies (root mean square), which misses our bar of 0.6, though an absorption also has the attraction that these leave out. The error in a change was 1.2 eV, against 2.1 for predicting none. HSE06's thermodynamic levels in two silicate glasses failed against redox potentials in melts: under 80% of pairs were in order, and changes were worse than predicting none. A melt compensates each charge and these cells don't, and the errors follow the defect's charge, by about 1 eV for each unit.", "definitions": "A level is the Fermi level at which two relaxed charges are equal in energy, whatever barrier lies between them. A vertical level keeps the atoms of its first charge, and has no attraction between electron and hole. Each method's edges are its own highest filled and lowest empty levels of the same cell with nothing added. They can be tail states, and they and the film's own traps can lie on the miscoordinated atoms that a fast quench leaves. U is the level at which a charge gains an electron less that at which it loses one. It is given only at sites where every carrier is on or beside the defect, so its mean needn't be the difference of the mean levels. A carrier counts as spread if under about half of it lies in a sphere of 15 atoms' volume. So small a cell can't hold a shallow, hydrogen-like state. A state with no unpaired electron is spin-restricted. Each method has its own state of each charge, which is the lowest that it found, except that one with a spread carrier has to be 0.7 eV lower to count, and one with a carrier trapped elsewhere 0.5 eV. Charges that weren't tried can be lower, as the film itself can trap further carriers. A bond is any contact within 0.45 Å of the covalent radii's sum that no third atom bridges at over 80°. But two cations, or two anions, that have two N or O neighbours in common count as bonded only if they share a filled orbital near the gap. Formation energies have the Fermi level at the method's own valence edge, and exchange atoms with orthorhombic S₈ and O₂ molecules. They leave out what the glass itself gained, where undoing the defect shows a gain. An atom's spin or share is that in its Voronoi cell. Where a state lists contacts between the film's cations, two that have an N or O neighbour in common appear only if they share a filled orbital near the gap. A real bond can be missing from that list.", "charges_tried": ["+2", "+1", "0", "−1"], "site": "6 of 6", "place_angstrom": [3.9, 8.3, 0.52], "bonds_of_the_O_that_was_there_in_r2scan": "Hf at 2.02, La at 2.27, La at 2.34 Å", "the_host_cells_atoms_by_number_of_bonds_in_r2scan": {"Hf": {"5": 4, "6": 14, "7": 2}, "La": {"6": 4, "7": 9, "8": 5, "9": 2}, "O": {"2": 1, "3": 21, "4": 42, "5": 6}}, "structure_before_relaxing_made_from_the_r2scan_host": {"lattice_angstrom": [[11.973, 0.012, -0.016], [0.012, 11.508, 0.212], [-0.016, 0.212, 11.864]], "positions_angstrom": {"Hf1": [10.9, 8.78, 0.99], "Hf2": [3.92, 0.86, 1.84], "Hf3": [9.45, 5.46, 1.8], "Hf4": [9.27, 10.2, 3.89], "Hf5": [8.65, 1.18, 5.83], "Hf6": [4.25, 6.59, 11.87], "Hf7": [7.17, 8.14, 1.82], "Hf8": [6.09, 4.37, 1.38], "Hf9": [9.15, 7.22, 5.05], "Hf10": [11.03, 8.84, 9.64], "Hf11": [0.16, 7.12, 3.67], "Hf12": [0.61, 10.91, 2.6], "Hf13": [4.72, 2.57, 11.09], "Hf14": [8.32, 10.14, 11.08], "Hf15": [2.32, 0.95, 8.49], "Hf16": [7.51, 0.7, 1.78], "Hf17": [5.43, 7.11, 8.13], "Hf18": [0.5, 5.85, 0.44], "Hf19": [10.63, 4.83, 9.7], "Hf20": [2.55, 6.43, 5.72], "La21": [7.87, 6.75, 10.68], "La22": [3.52, 3.91, 7.59], "La23": [8.17, 9.4, 7.57], "La24": [10.73, 2.1, 3.0], "La25": [4.81, 10.02, 10.86], "La26": [6.11, 0.85, 8.06], "La27": [2.03, 1.14, 5.18], "La28": [2.38, 4.13, 2.82], "La29": [5.77, 9.95, 4.69], "La30": [3.11, 8.36, 2.64], "La31": [7.88, 4.62, 7.47], "La32": [3.19, 9.53, 7.08], "La33": [0.95, 2.59, 11.42], "La34": [10.92, 1.36, 8.3], "La35": [1.48, 6.65, 9.14], "La36": [11.65, 9.63, 6.37], "La37": [8.36, 2.73, 11.12], "La38": [5.54, 2.18, 4.71], "La39": [11.76, 4.17, 5.85], "La40": [5.72, 6.07, 4.36], "O41": [1.28, 5.56, 4.44], "O42": [7.33, 2.75, 6.08], "O43": [3.36, 7.13, 7.6], "O44": [3.71, 10.76, 5.29], "O45": [0.57, 4.78, 10.4], "O46": [0.65, 4.05, 1.26], "O47": [6.18, 4.0, 3.33], "O48": [9.81, 8.0, 6.74], "O49": [10.39, 4.13, 7.82], "O50": [10.37, 5.54, 11.78], "O51": [1.6, 6.52, 2.13], "O52": [5.59, 8.24, 2.98], "O53": [10.62, 2.73, 10.26], "O54": [3.95, 7.62, 4.88], "O55": [0.37, 1.1, 1.44], "O56": [0.27, 11.3, 4.45], "O57": [4.21, 1.91, 6.73], "O58": [7.97, 4.56, 0.73], "O59": [7.68, 6.02, 5.65], "O60": [5.67, 0.47, 2.84], "O61": [3.89, 11.07, 8.88], "O62": [7.95, 8.91, 4.85], "O63": [5.5, 5.18, 7.59], "O64": [4.57, 0.56, 11.78], "O65": [6.98, 10.54, 9.57], "O66": [6.76, 0.09, 5.89], "O67": [8.96, 8.67, 9.75], "O68": [10.04, 4.19, 3.05], "O69": [8.24, 6.74, 2.93], "O70": [0.88, 0.83, 9.75], "O71": [9.0, 8.17, 0.66], "O72": [8.63, 1.03, 7.84], "O73": [10.56, 8.61, 4.11], "O74": [3.51, 2.04, 3.46], "O75": [5.0, 4.6, 11.41], "O76": [1.57, 5.28, 7.17], "O77": [6.25, 2.41, 9.78], "O78": [0.03, 8.04, 11.41], "O79": [7.87, 0.39, 11.73], "O80": [1.45, 2.37, 7.29], "O81": [3.27, 2.47, 9.64], "O82": [7.38, 6.99, 8.41], "O83": [0.79, 8.71, 8.48], "O84": [0.81, 2.84, 4.17], "O85": [2.38, 6.3, 11.37], "O86": [0.66, 8.92, 2.25], "O87": [4.34, 5.53, 1.93], "O88": [7.73, 10.12, 2.48], "O89": [8.55, 4.74, 9.77], "O90": [3.21, 2.45, 0.76], "O91": [10.98, 6.78, 9.23], "O92": [10.46, 10.18, 11.24], "O93": [8.55, 0.73, 3.67], "O94": [9.59, 10.79, 5.82], "O95": [1.53, 11.2, 7.26], "O96": [5.04, 7.38, 10.07], "O97": [10.53, 10.5, 2.21], "O98": [6.37, 6.52, 0.77], "O99": [2.69, 10.86, 2.4], "O100": [8.95, 1.99, 1.43], "O101": [11.03, 6.82, 1.89], "O102": [10.78, 6.1, 4.76], "O103": [10.59, 10.38, 8.38], "O104": [6.18, 2.34, 0.9], "O105": [5.63, 8.85, 7.11], "O106": [10.41, 2.08, 5.74], "O107": [6.72, 9.26, 11.9], "O108": [1.3, 8.08, 5.16], "O109": [3.8, 4.85, 5.26], "S110": [3.9, 8.3, 0.52]}}, "gap_in_hse06_ev": 5.37, "gap_in_r2scan_ev": 4.3, "levels": [{"charges": "+2/+1", "above_valence_edge_in_hse06_ev": 2.26, "below_conduction_edge_in_hse06_ev": 3.1, "above_valence_edge_in_r2scan_ev": 1.36}, {"charges": "+1/0", "above_valence_edge_in_hse06_ev": 1.46, "below_conduction_edge_in_hse06_ev": 3.91, "above_valence_edge_in_r2scan_ev": 0.77}, {"charges": "0/−1", "above_valence_edge_in_hse06_ev": 4.75, "below_conduction_edge_in_hse06_ev": 0.61, "above_valence_edge_in_r2scan_ev": 3.88, "notes_on_hse06": ["Here the spin changes on the atoms beside the S, and hardly on the S itself."]}, {"charges": "+2/0", "above_valence_edge_in_hse06_ev": 1.86, "below_conduction_edge_in_hse06_ev": 3.51, "above_valence_edge_in_r2scan_ev": 1.07}], "vertical_levels": [{"from_charge": "+2", "to_charge": "+1", "above_valence_edge_in_hse06_ev": 4.66, "below_conduction_edge_in_hse06_ev": 0.71}, {"from_charge": "+1", "to_charge": "+2", "above_valence_edge_in_hse06_ev": -0.32, "below_conduction_edge_in_hse06_ev": 5.68, "notes_on_hse06": ["Here it lies within the valence band."]}, {"from_charge": "+1", "to_charge": "0", "above_valence_edge_in_hse06_ev": 2.92, "below_conduction_edge_in_hse06_ev": 2.45}, {"from_charge": "0", "to_charge": "+1", "above_valence_edge_in_hse06_ev": 0.4, "below_conduction_edge_in_hse06_ev": 4.97}, {"from_charge": "−1", "to_charge": "0", "above_valence_edge_in_hse06_ev": 3.54, "below_conduction_edge_in_hse06_ev": 1.83}], "u_by_charge_in_hse06_ev": {"+1": -0.81, "0": 3.3}, "states_in_hse06": [{"charge": "+2", "unpaired_electrons": 0, "carriers": "on or beside the defect", "lowest_of_the_charges_tried_at_fermi_levels": "below 1.86 eV", "formation_energy_in_r2scan_ev": 1.23, "correction_included_in_hse06_ev": 0.42, "bonds_of_the_added_S": "O at 1.71, La at 2.95, La at 3.07 Å", "new_bonds_between_anions": ["O85–S110 at 1.71 Å"], "unpaired_electrons_tried_in_either_method": [0, 2], "starts": {"HSE06": 1, "r²SCAN": 11}, "largest_force_ev_per_angstrom": 0.044, "relaxed_positions_of_atoms_that_moved_over_0.15_angstrom": {"Hf6": [4.48, 6.43, 11.85], "Hf8": [6.09, 4.2, 1.43], "Hf18": [0.37, 5.86, 0.52], "La25": [4.88, 10.08, 10.66], "La30": [3.01, 8.66, 3.11], "O44": [3.6, 10.41, 4.92], "O45": [0.65, 4.94, 10.52], "O52": [5.43, 8.34, 2.86], "O55": [0.19, 1.16, 1.38], "O81": [3.36, 2.43, 9.51], "O85": [2.41, 6.82, 11.48], "O87": [4.37, 5.35, 1.87], "O99": [2.58, 10.97, 2.29], "O108": [1.41, 8.08, 5.06], "S110": [2.81, 8.21, 0.08]}}, {"charge": "+1", "unpaired_electrons": 1, "carriers": "on or beside the defect", "formation_energy_in_r2scan_ev": 2.59, "correction_included_in_hse06_ev": 0.13, "bonds_of_the_added_S": "Hf at 2.60, La at 2.81, La at 2.94 Å", "atoms_with_most_spin": [{"atom": "S110", "spin": 0.63}, {"atom": "O85", "spin": 0.29, "from_the_added_atom_angstrom": 2.5, "bonds": "Hf at 2.01, Hf at 2.17, La at 2.46 Å"}], "unpaired_electrons_tried_in_either_method": [1], "starts": {"HSE06": 1, "r²SCAN": 12}, "largest_force_ev_per_angstrom": 0.013, "relaxed_positions_of_atoms_that_moved_over_0.15_angstrom": {"Hf6": [4.34, 6.46, 11.87], "Hf12": [0.49, 10.97, 2.52], "La25": [4.92, 10.15, 10.68], "La30": [3.01, 8.7, 3.13], "O44": [3.61, 10.41, 4.96], "O52": [5.46, 8.35, 2.91], "O55": [0.17, 1.15, 1.38], "O87": [4.35, 5.37, 1.9], "O96": [5.16, 7.29, 10.11], "O99": [2.57, 11.03, 2.38], "S110": [3.01, 8.46, 0.2]}}, {"charge": "0", "unpaired_electrons": 0, "lowest_of_the_charges_tried_at_fermi_levels": "above 1.86 eV and below 4.75 eV", "formation_energy_in_r2scan_ev": 3.36, "bonds_of_the_added_S": "Hf at 2.50, La at 2.68, La at 2.79 Å", "unpaired_electrons_tried_in_either_method": [0], "starts": {"HSE06": 1, "r²SCAN": 10}, "largest_force_ev_per_angstrom": 0.038, "relaxed_positions_of_atoms_that_moved_over_0.15_angstrom": {"Hf12": [0.48, 10.96, 2.53], "La25": [4.97, 10.24, 10.73], "La29": [5.9, 10.03, 4.68], "La30": [3.04, 8.73, 3.15], "O44": [3.63, 10.43, 5.0], "O54": [4.04, 7.57, 5.01], "O55": [0.15, 1.12, 1.35], "O65": [7.12, 10.61, 9.55], "O85": [2.37, 6.1, 11.4], "O96": [5.13, 7.26, 10.13], "O99": [2.54, 11.1, 2.49], "S110": [3.26, 8.63, 0.37]}}, {"charge": "−1", "unpaired_electrons": 1, "carriers": "on or beside the defect", "lowest_of_the_charges_tried_at_fermi_levels": "above 4.75 eV", "formation_energy_in_r2scan_ev": 7.24, "correction_included_in_hse06_ev": 0.0, "bonds_of_the_added_S": "Hf at 2.59, La at 2.70, La at 2.88, La at 3.37 Å", "shortest_new_or_shortened_unbridged_contacts_between_the_films_cations": ["Hf6–La30 at 3.24 Å"], "atoms_with_most_spin": [{"atom": "Hf6", "spin": 0.41, "from_the_added_atom_angstrom": 2.6, "bonds": "O at 1.98, O at 2.12, O at 2.16, O at 2.24, O at 2.25, S at 2.59, La at 3.24 Å"}, {"atom": "La30", "spin": 0.28, "from_the_added_atom_angstrom": 2.9, "bonds": "O at 2.39, O at 2.44, O at 2.55, O at 2.68, O at 2.68, S at 2.88, O at 2.91, Hf at 3.24 Å"}], "unpaired_electrons_tried_in_either_method": [1], "starts": {"HSE06": 1, "r²SCAN": 13}, "largest_force_ev_per_angstrom": 0.016, "relaxed_positions_of_atoms_that_moved_over_0.15_angstrom": {"La25": [5.07, 10.39, 10.77], "La26": [6.2, 0.97, 7.95], "La30": [3.14, 8.17, 2.39], "La32": [3.2, 9.59, 7.29], "O44": [3.73, 10.83, 5.51], "O46": [0.53, 3.94, 1.34], "O52": [5.52, 8.37, 2.88], "O57": [4.31, 2.02, 6.7], "O61": [3.99, 11.28, 8.85], "O65": [7.14, 10.6, 9.52], "O85": [2.38, 5.94, 11.49], "O96": [5.28, 7.13, 10.06], "S110": [3.0, 8.6, -0.45]}}]}